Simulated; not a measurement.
{"formula": "Mg3Ta2Al18", "space_group": "Fd-3m", "property": "shifts of the vibrations at Γ with pressure", "method": {"name": "harmonic modes at Γ, from force constants by perturbation theory in r²SCAN, in cells with 2% less and more volume, with the shape and atoms relaxed", "program": "The DFT code, with our own scripts for the modes and their slopes", "known_error": "In our only test on a metal, Sb, the slope was nearly twice the measured one, while in 14 insulators without moments, half of 62 measured slopes, all under 10 cm⁻¹ per GPa, were met within 0.4."}, "notes": ["A Grüneisen parameter is −d ln ν/d ln V, and a slope is that times the frequency over the bulk modulus, both at zero pressure and 0 K.", "In our tests, two codes' Grüneisen parameters differed by up to 0.15 for lines above 170 cm⁻¹, and mostly by up to 0.4 for those from 90 to 150, and none under 90 was compared. For a line near 90 cm⁻¹ that pressure softens fast, they were −5.9 and −4.4.", "In our tests on 20 non-magnetic metals in r²SCAN, 1.5 times the k-points along each axis changed the highest line's Grüneisen parameter by 3% or less in 18, and by 10 and 14% in the other two.", "The k-points can move a metal's low modes far: in our tests a denser mesh raised one by half in one metal, and made a large imaginary one real in another.", "The values leave out spin–orbit coupling."], "caution": "Some of these results are doubtful; see the notes after them.", "values": {"highest_mode_slope_cm-1_per_GPa": 6.9, "highest_mode_gruneisen_parameter": 1.53, "least_gruneisen_parameter_of_modes_from_50_cm-1": 0.3, "modes": [{"frequency_cm-1": 103, "symmetry": "T1u", "allowed_in": "infrared", "gruneisen_parameter": 3.2, "slope_cm-1_per_GPa": 3.6, "kinetic_energy_and_motion": "Mg 84%"}, {"frequency_cm-1": 106, "symmetry": "T2u", "allowed_in": "neither Raman nor infrared", "gruneisen_parameter": 1.3, "slope_cm-1_per_GPa": 1.4, "kinetic_energy_and_motion": "Al 66%, Ta 34%"}, {"frequency_cm-1": 122, "symmetry": "T1g", "allowed_in": "neither Raman nor infrared", "gruneisen_parameter": 1.5, "slope_cm-1_per_GPa": 1.9, "kinetic_energy_and_motion": "Al 100%"}, {"frequency_cm-1": 124, "symmetry": "Eu", "allowed_in": "neither Raman nor infrared", "gruneisen_parameter": 1.4, "slope_cm-1_per_GPa": 1.9, "kinetic_energy_and_motion": "Al 56%, Ta 43%"}, {"frequency_cm-1": 129, "symmetry": "T2g", "allowed_in": "Raman", "gruneisen_parameter": 2.5, "slope_cm-1_per_GPa": 3.5, "kinetic_energy_and_motion": "Mg 73%, Al 27%"}, {"frequency_cm-1": 130, "symmetry": "T2u", "allowed_in": "neither Raman nor infrared", "gruneisen_parameter": 1.2, "slope_cm-1_per_GPa": 1.7, "kinetic_energy_and_motion": "Al 71%, Mg 28%"}, {"frequency_cm-1": 135, "symmetry": "A2g", "allowed_in": "neither Raman nor infrared", "gruneisen_parameter": 0.3, "slope_cm-1_per_GPa": 0.4, "kinetic_energy_and_motion": "Al 100%"}, {"frequency_cm-1": 143, "symmetry": "Eg", "allowed_in": "Raman", "gruneisen_parameter": 1.5, "slope_cm-1_per_GPa": 2.3, "kinetic_energy_and_motion": "Al 100%"}, {"frequency_cm-1": 146, "symmetry": "T2u", "allowed_in": "neither Raman nor infrared", "gruneisen_parameter": 1.1, "slope_cm-1_per_GPa": 1.7, "kinetic_energy_and_motion": "Al 51%, Ta 49%"}, {"frequency_cm-1": 150, "symmetry": "Eu", "allowed_in": "neither Raman nor infrared", "gruneisen_parameter": 1.5, "slope_cm-1_per_GPa": 2.4, "kinetic_energy_and_motion": "Al 70%, Mg 25%"}, {"frequency_cm-1": 150, "symmetry": "T2g", "allowed_in": "Raman", "gruneisen_parameter": 1.8, "slope_cm-1_per_GPa": 2.9, "kinetic_energy_and_motion": "Al 83%, Mg 17%"}, {"frequency_cm-1": 150, "symmetry": "T1u", "allowed_in": "infrared", "gruneisen_parameter": 2.0, "slope_cm-1_per_GPa": 3.2, "kinetic_energy_and_motion": "Al 43%, Mg 39%, Ta 17%"}, {"frequency_cm-1": 154, "symmetry": "T1g", "allowed_in": "neither Raman nor infrared", "gruneisen_parameter": 1.4, "slope_cm-1_per_GPa": 2.3, "kinetic_energy_and_motion": "Al 100%"}, {"frequency_cm-1": 158, "symmetry": "T1u", "allowed_in": "infrared", "gruneisen_parameter": 1.7, "slope_cm-1_per_GPa": 2.8, "kinetic_energy_and_motion": "Al 54%, Ta 40%"}, {"frequency_cm-1": 166, "symmetry": "T2u", "allowed_in": "neither Raman nor infrared", "gruneisen_parameter": 1.4, "slope_cm-1_per_GPa": 2.5, "kinetic_energy_and_motion": "Al 60%, Mg 32%"}, {"frequency_cm-1": 170, "symmetry": "T2g", "allowed_in": "Raman", "gruneisen_parameter": 1.64, "slope_cm-1_per_GPa": 3.0, "kinetic_energy_and_motion": "Al 98%"}, {"frequency_cm-1": 174, "symmetry": "A1u", "allowed_in": "neither Raman nor infrared", "gruneisen_parameter": 1.65, "slope_cm-1_per_GPa": 3.1, "kinetic_energy_and_motion": "Al 100%"}, {"frequency_cm-1": 175, "symmetry": "T1g", "allowed_in": "neither Raman nor infrared", "gruneisen_parameter": 1.27, "slope_cm-1_per_GPa": 2.4, "kinetic_energy_and_motion": "Al 100%"}, {"frequency_cm-1": 179, "symmetry": "Eu", "allowed_in": "neither Raman nor infrared", "gruneisen_parameter": 1.84, "slope_cm-1_per_GPa": 3.5, "kinetic_energy_and_motion": "Mg 43%, Ta 36%, Al 21%"}, {"frequency_cm-1": 180, "symmetry": "T1u", "allowed_in": "infrared", "gruneisen_parameter": 1.56, "slope_cm-1_per_GPa": 3.0, "kinetic_energy_and_motion": "Ta 56%, Al 32%"}, {"frequency_cm-1": 185, "symmetry": "Eg", "allowed_in": "Raman", "gruneisen_parameter": 1.72, "slope_cm-1_per_GPa": 3.4, "kinetic_energy_and_motion": "Al 100%"}, {"frequency_cm-1": 191, "symmetry": "T1u", "allowed_in": "infrared", "gruneisen_parameter": 1.68, "slope_cm-1_per_GPa": 3.4, "kinetic_energy_and_motion": "Al 83%"}, {"frequency_cm-1": 197, "symmetry": "T1u", "allowed_in": "infrared", "gruneisen_parameter": 2.02, "slope_cm-1_per_GPa": 4.2, "kinetic_energy_and_motion": "Mg 59%, Al 38%"}, {"frequency_cm-1": 197, "symmetry": "A2u", "allowed_in": "neither Raman nor infrared", "gruneisen_parameter": 1.75, "slope_cm-1_per_GPa": 3.7, "kinetic_energy_and_motion": "Mg 96%"}, {"frequency_cm-1": 197, "symmetry": "T2g", "allowed_in": "Raman", "gruneisen_parameter": 2.26, "slope_cm-1_per_GPa": 4.8, "kinetic_energy_and_motion": "Al 94%"}, {"frequency_cm-1": 201, "symmetry": "Eu", "allowed_in": "neither Raman nor infrared", "gruneisen_parameter": 1.87, "slope_cm-1_per_GPa": 4.0, "kinetic_energy_and_motion": "Al 61%, Mg 26%"}, {"frequency_cm-1": 203, "symmetry": "A2u", "allowed_in": "neither Raman nor infrared", "gruneisen_parameter": 1.45, "slope_cm-1_per_GPa": 3.2, "kinetic_energy_and_motion": "Ta 96%"}, {"frequency_cm-1": 211, "symmetry": "T2u", "allowed_in": "neither Raman nor infrared", "gruneisen_parameter": 1.7, "slope_cm-1_per_GPa": 3.9, "kinetic_energy_and_motion": "Al 68%, Mg 31%"}, {"frequency_cm-1": 220, "symmetry": "T1u", "allowed_in": "infrared", "gruneisen_parameter": 1.75, "slope_cm-1_per_GPa": 4.1, "kinetic_energy_and_motion": "Al 57%, Mg 40%"}, {"frequency_cm-1": 229, "symmetry": "T1g", "allowed_in": "neither Raman nor infrared", "gruneisen_parameter": 1.53, "slope_cm-1_per_GPa": 3.8, "kinetic_energy_and_motion": "Al 100%"}, {"frequency_cm-1": 231, "symmetry": "T1u", "allowed_in": "infrared", "gruneisen_parameter": 1.71, "slope_cm-1_per_GPa": 4.2, "kinetic_energy_and_motion": "Al 58%, Mg 41%"}, {"frequency_cm-1": 232, "symmetry": "T2g", "allowed_in": "Raman", "gruneisen_parameter": 1.64, "slope_cm-1_per_GPa": 4.1, "kinetic_energy_and_motion": "Al 99%"}, {"frequency_cm-1": 236, "symmetry": "T2u", "allowed_in": "neither Raman nor infrared", "gruneisen_parameter": 1.65, "slope_cm-1_per_GPa": 4.2, "kinetic_energy_and_motion": "Al 94%"}, {"frequency_cm-1": 239, "symmetry": "A2u", "allowed_in": "neither Raman nor infrared", "gruneisen_parameter": 1.96, "slope_cm-1_per_GPa": 5.0, "kinetic_energy_and_motion": "Al 96%"}, {"frequency_cm-1": 240, "symmetry": "A1g", "allowed_in": "Raman", "gruneisen_parameter": 1.88, "slope_cm-1_per_GPa": 4.8, "kinetic_energy_and_motion": "Al 100%"}, {"frequency_cm-1": 240, "symmetry": "T1g", "allowed_in": "neither Raman nor infrared", "gruneisen_parameter": 1.57, "slope_cm-1_per_GPa": 4.0, "kinetic_energy_and_motion": "Al 100%"}, {"frequency_cm-1": 262, "symmetry": "T2u", "allowed_in": "neither Raman nor infrared", "gruneisen_parameter": 1.73, "slope_cm-1_per_GPa": 4.9, "kinetic_energy_and_motion": "Al 96%"}, {"frequency_cm-1": 265, "symmetry": "Eg", "allowed_in": "Raman", "gruneisen_parameter": 1.7, "slope_cm-1_per_GPa": 4.8, "kinetic_energy_and_motion": "Al 100%"}, {"frequency_cm-1": 268, "symmetry": "A2u", "allowed_in": "neither Raman nor infrared", "gruneisen_parameter": 2.07, "slope_cm-1_per_GPa": 6.0, "kinetic_energy_and_motion": "Al 96%"}, {"frequency_cm-1": 271, "symmetry": "T1u", "allowed_in": "infrared", "gruneisen_parameter": 1.67, "slope_cm-1_per_GPa": 4.8, "kinetic_energy_and_motion": "Al 95%"}, {"frequency_cm-1": 275, "symmetry": "Eu", "allowed_in": "neither Raman nor infrared", "gruneisen_parameter": 1.68, "slope_cm-1_per_GPa": 5.0, "kinetic_energy_and_motion": "Al 95%"}, {"frequency_cm-1": 277, "symmetry": "T2g", "allowed_in": "Raman", "gruneisen_parameter": 1.67, "slope_cm-1_per_GPa": 5.0, "kinetic_energy_and_motion": "Al 100%"}, {"frequency_cm-1": 280, "symmetry": "A1g", "allowed_in": "Raman", "gruneisen_parameter": 2.14, "slope_cm-1_per_GPa": 6.4, "kinetic_energy_and_motion": "Al 100%"}, {"frequency_cm-1": 292, "symmetry": "T2g", "allowed_in": "Raman", "gruneisen_parameter": 1.82, "slope_cm-1_per_GPa": 5.7, "kinetic_energy_and_motion": "Al 99%"}, {"frequency_cm-1": 293, "symmetry": "T1u", "allowed_in": "infrared", "gruneisen_parameter": 1.8, "slope_cm-1_per_GPa": 5.7, "kinetic_energy_and_motion": "Al 91%"}, {"frequency_cm-1": 307, "symmetry": "Eu", "allowed_in": "neither Raman nor infrared", "gruneisen_parameter": 1.73, "slope_cm-1_per_GPa": 5.7, "kinetic_energy_and_motion": "Al 98%"}, {"frequency_cm-1": 308, "symmetry": "Eg", "allowed_in": "Raman", "gruneisen_parameter": 1.83, "slope_cm-1_per_GPa": 6.0, "kinetic_energy_and_motion": "Al 100%"}, {"frequency_cm-1": 326, "symmetry": "T2g", "allowed_in": "Raman", "gruneisen_parameter": 1.78, "slope_cm-1_per_GPa": 6.2, "kinetic_energy_and_motion": "Al 100%"}, {"frequency_cm-1": 345, "symmetry": "T1u", "allowed_in": "infrared", "gruneisen_parameter": 1.76, "slope_cm-1_per_GPa": 6.5, "kinetic_energy_and_motion": "Al 99%"}, {"frequency_cm-1": 363, "symmetry": "A2u", "allowed_in": "neither Raman nor infrared", "gruneisen_parameter": 1.75, "slope_cm-1_per_GPa": 6.8, "kinetic_energy_and_motion": "Al 100%"}, {"frequency_cm-1": 368, "symmetry": "A1g", "allowed_in": "Raman", "gruneisen_parameter": 1.67, "slope_cm-1_per_GPa": 6.6, "kinetic_energy_and_motion": "Al 100%"}, {"frequency_cm-1": 395, "symmetry": "T1g", "allowed_in": "neither Raman nor infrared", "gruneisen_parameter": 1.37, "slope_cm-1_per_GPa": 5.8, "kinetic_energy_and_motion": "Al 100%"}, {"frequency_cm-1": 410, "symmetry": "T2u", "allowed_in": "neither Raman nor infrared", "gruneisen_parameter": 1.44, "slope_cm-1_per_GPa": 6.3, "kinetic_energy_and_motion": "Al 94%"}, {"frequency_cm-1": 423, "symmetry": "T2g", "allowed_in": "Raman", "gruneisen_parameter": 1.38, "slope_cm-1_per_GPa": 6.2, "kinetic_energy_and_motion": "Al 100%"}, {"frequency_cm-1": 423, "symmetry": "T1u", "allowed_in": "infrared", "gruneisen_parameter": 1.53, "slope_cm-1_per_GPa": 6.9, "kinetic_energy_and_motion": "Al 90%"}], "bulk_modulus_GPa": 93}, "structure": {"origin_choice": 2, "cell": {"a": 14.723}, "sites": [["Mg", "8a", 0.125, 0.125, 0.125], ["Mg", "16c", 0, 0, 0], ["Ta", "16d", 0.5, 0.5, 0.5], ["Al", "48f", 0.4828, 0.125, 0.125], ["Al", "96g", 0.0593, 0.0593, 0.3231]], "relaxed_in": "r²SCAN", "starting_structure": "a calculated one from the Materials Project"}, "ground_state": {"method": "r²SCAN", "program": "dft", "energy_above_hull_meV_per_atom": 0, "magnetic_order": "none"}, "notes_on_the_results": {"notes": ["If it's really a metal, free electrons largely hide the infrared lines.", "A separate calculation of its harmonic spectrum, by frozen waves, found no imaginary mode at its own wavevectors."]}, "run_times": {"this_property": ["r²SCAN relaxation in a fixed cell, 3 runs (46 atoms, 5×5×5 k-mesh, 3 steps): 15 to 22 s each on 16 vCPUs (AMD EPYC), summing to 59 s.", "r²SCAN DFPT Γ-point phonons with their ground state, 3 runs (46 atoms, 5×5×5 k-mesh): 53 to 61 min each on 16 vCPUs (AMD EPYC), summing to 2.9 h.", "Together these used 46 vCPU-hours."]}}